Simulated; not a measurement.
{"formula": "Sr2Ir3ZnSi4", "space_group": "P-4m2", "property": "plasma frequency and Fermi velocity", "method": {"name": "r²SCAN", "program": "The DFT code and BoltzTraP2 26.3.1", "known_error": "In our tests on 28 metals, its plasma frequencies missed the measured ones by 13% in the median and were mostly too high, most of all in the magnets Fe and FeSn, at 1.7 and 2.6 times the measured."}, "notes": ["BoltzTraP2 interpolated the bands from 720 irreducible k-points. The sums over the Fermi surface are at 300 K, without spin–orbit coupling. The plasma frequency is Drude's, unscreened. All electrons are taken to have one mean free path λ, which isn't calculated. Correlations that make electrons heavier are left out."], "structure": {"cell": {"a": 4.194, "c": 10.166}, "sites": [["Sr", "2g", 0, 0.5, 0.2529], ["Ir", "1a", 0, 0, 0], ["Ir", "2g", 0, 0.5, 0.6217], ["Zn", "1b", 0.5, 0.5, 0], ["Si", "1c", 0.5, 0.5, 0.5], ["Si", "1d", 0, 0, 0.5], ["Si", "2g", 0, 0.5, 0.8668]], "relaxed_in": "r²SCAN", "starting_structure": "a calculated one from the Alexandria database"}, "values": {"plasma_frequency_eV": 4.28, "rms_fermi_velocity_1e5_m_per_s": 4.71, "resistivity_times_mean_free_path_1e-16_ohm_m2": 13.4, "lowest_plasma_frequency_eV": 2.81, "highest_plasma_frequency_eV": 4.85, "resistivity_times_mean_free_path_along_best_axis_1e-16_ohm_m2": 10.5, "resistivity_times_mean_free_path_along_worst_axis_1e-16_ohm_m2": 30.3}, "ground_state": {"method": "r²SCAN", "program": "dft", "energy_above_hull_meV_per_atom": 122, "magnetic_order": "none"}, "notes_on_the_results": {"notes": ["The plasma frequency is 4.85 eV in the ab plane and 2.81 along c, with a root mean square of 4.28. On their own k-mesh, these sums have 0.56 states per eV and atom at the Fermi level.", "The resistivity times λ is 10.5 × 10⁻¹⁶ Ω m² in the ab plane and 30.3 along c, with a harmonic mean of 13.4."]}, "run_times": {"this_property": ["r²SCAN single point with band energies (10 atoms, 256 k-points, bands at 50 k-points): 22 s on 4 vCPUs (AMD EPYC).", "r²SCAN single point with band energies, 6 runs (10 atoms, 256 k-points): from 9 s (bands at 126 k-points) to 28 s (bands at 320 k-points) on 16 vCPUs, summing to 1.7 min.", "BoltzTraP2, band interpolation and Boltzmann transport, 4 runs (10 atoms, 8 bands): from 6 s (50 irreducible k-points) to 10 s (720 irreducible k-points) on 4 vCPUs (Intel Xeon), summing to 28 s.", "Together these used 31 vCPU-minutes."]}}